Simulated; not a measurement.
{"formula": "La2SnTe4", "space_group": "C2/m", "property": "band gap", "method": {"name": "HSE06, without phonons or spin–orbit coupling, but for the values that name the coupling", "program": "dft", "known_error": "In our tests on 150 semiconductors to which it gave 1 to 4 eV, HSE06 missed the measured gap by 0.3 eV on average, and was up to about 1 eV too narrow in ionic ones."}, "notes": ["HSE06's band edges were sought on its k-mesh, at points where the ground state's bands lie at or near their edges, and where its own levels pointed to a narrower gap. So a place that symmetry doesn't fix is usually taken from those bands, and is only rough.", "The change that spin–orbit coupling makes to the gap is from HSE06 made self-consistent with it.", "In our tests on 16 gaps under 4 eV, HSE06 with the coupling was 0.2 eV narrower than measured on average, and it can be 1 eV narrower in an ionic crystal.", "Coordinates of k are in the reciprocal axes of the conventional cell."], "values": {"band_gap_eV": 1.15, "gap_type": "indirect", "valence_top_at": "near k = (0, 0.31, 0)", "conduction_bottom_at": "zone-boundary point k = (1, 0, −0.5)", "least_direct_gap_eV": 1.49, "least_direct_gap_at": "zone-boundary point k = (1, 0, −0.5)", "band_gap_with_spin_orbit_eV": 1.07, "least_direct_gap_with_spin_orbit_eV": 1.42}, "structure": {"cell": {"a": 16.287, "b": 4.597, "c": 8.131, "beta": 117.43}, "sites": [["La", "4i", 0.2724, 0, 0.2823], ["Sn", "2a", 0, 0, 0], ["Te", "4i", 0.1181, 0, 0.4348], ["Te", "4i", 0.3646, 0, 0.0074]], "relaxed_in": "r²SCAN+rVV10", "starting_structure": "a calculated one from the Alexandria database"}, "ground_state": {"method": "r²SCAN+rVV10", "program": "dft", "energy_above_hull_meV_per_atom": 126, "band_gap_eV": 0.9, "band_gap_with_spin_orbit_eV": 0.86, "magnetic_order": "none"}, "run_times": {"this_property": ["HSE06 single point with band energies, 2 runs (7 atoms): 13 s (16 k-points, bands at 2 k-points) and 26 s (72 k-points, bands at 5 k-points) on 16 vCPUs (AMD EPYC).", "HSE06+SOC single point with band energies (7 atoms, 16 k-points, bands at 2 k-points): 72 s on 16 vCPUs (AMD EPYC).", "Together these used 30 vCPU-minutes."]}}